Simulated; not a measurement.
{"material": "amorphous Si₃N₄", "defect": "Yb in place of Si", "method": "These results are calculated by density functional theory, in the hybrid HSE06 unless a key names another functional. The film is modelled by 6 periodic cells, with no surface, which were chosen from 32 for a low energy, a wide gap and few dangling bonds. First learned NEP potentials quenched them from the melt at about 20 K/ps and a chosen density, with springs against gas molecules, and the learned PET-MAD-S 1.6 annealed those. r²SCAN then aged each by keeping whichever of over 100 local disturbances lowered it, and r²SCAN+rVV10 relaxed it to zero stress. Plain r²SCAN then relaxed its atoms once more. Each site is a random Si atom of a cell. The film only relaxes about the defect, and isn't melted or annealed with it, so an impurity that was there during growth may be bonded otherwise. Our plane-wave PAW DFT code relaxed each charge at fixed volume and spin, first in r²SCAN (500 eV) from distorted starts and from the neighbouring charges' structures, and then in HSE06 (450 eV) from the best of those, at Γ. Spin–orbit coupling and zero-point motion are left out. Charged cells have Kumagai and Oba's correction, and vertical levels that of Gake et al., both in our own code, with the film's dielectric constants from perturbation theory in r²SCAN, at Γ in one to three of its cells.", "known_error": "In our tests, mostly on vacancies, H and main-group guests in oxides and nitrides, a site's thermodynamic level in HSE06 moved by 0.05 eV in VASP at the same structures (root mean square), by 0.2 in a cell four times as large, and by 0.2 with 60% more starts, which moved a mean of six sites by 0.1. Most hardly moved, and a few by 1 eV or more. Those starts moved HSE06's vertical levels by 0.4 eV, and formation energies in both HSE06 and r²SCAN by 0.2, apart from two sites in Si₃N₄. Where we compared them, HSE06's gaps of such cells lay from about 1.5 eV under measured ones (SiO₂ and AlN) to about 1 over (Nb₂O₅), so whether a level near an edge is in a real film's gap isn't settled.", "check_against_measurements": "We found no measured level of an identified defect in an amorphous nitride. In HSE06, eleven vertical levels in amorphous oxides were 0.9 eV from measured absorption, photoemission and detrapping energies (root mean square), which misses our bar of 0.6, though an absorption also has the attraction that these leave out. The error in a change was 1.2 eV, against 2.1 for predicting none. HSE06's thermodynamic levels in two silicate glasses failed against redox potentials in melts: under 80% of pairs were in order, and changes were worse than predicting none. A melt compensates each charge and these cells don't, and the errors follow the defect's charge, by about 1 eV for each unit.", "warnings": ["Where a relaxed state has an unpaired hole on the film's anions, its spin was only tried parallel to the 4f shell's."], "definitions": "A level is the Fermi level at which two relaxed charges are equal in energy, whatever barrier lies between them. A vertical level keeps the atoms of its first charge, and has no attraction between electron and hole. Each method's edges are its own highest filled and lowest empty levels of the same cell with nothing added. They can be tail states, and they and the film's own traps can lie on the miscoordinated atoms that a fast quench leaves. U is the level at which a charge gains an electron less that at which it loses one. It is given only at sites where every carrier is on or beside the defect, and the spin on the Yb changes in both steps with no bond between anions made or broken, so its mean needn't be the difference of the mean levels. A carrier counts as spread if under about half of it lies in a sphere of 15 atoms' volume. So small a cell can't hold a shallow, hydrogen-like state. A state with no unpaired electron is spin-restricted. Each method has its own state of each charge, which is the lowest that it found, except that one with a spread carrier has to be 0.7 eV lower to count, and one with a carrier trapped elsewhere 0.5 eV. Charges that weren't tried can be lower, as the film itself can trap further carriers. A bond is any contact within 0.45 Å of the covalent radii's sum that no third atom bridges at over 80°. Formation energies have the Fermi level at the method's own valence edge, and exchange atoms with fcc Yb and Si. They leave out what the glass itself gained, where undoing the defect shows a gain. If the Yb held all the change, its formal valence would be the charge plus 4. An atom's spin or share is that in its Voronoi cell.", "charges_tried": ["0", "−1", "−2"], "site": "2 of 6", "place_angstrom": [5.6, 5.83, 3.87], "bonds_of_the_Si_that_was_there_in_r2scan": "N at 1.71, N at 1.71, N at 1.72, N at 1.90 Å", "the_host_cells_atoms_by_number_of_bonds_in_r2scan": {"N": {"2": 1, "3": 60, "4": 3}, "Si": {"4": 46, "5": 2}}, "structure_before_relaxing_made_from_the_r2scan_host": {"lattice_angstrom": [[10.619, -0.158, -0.106], [-0.158, 10.69, -0.141], [-0.106, -0.141, 10.479]], "positions_angstrom": {"N1": [0.55, 4.46, 7.62], "N2": [4.6, 6.64, 1.6], "N3": [0.06, 0.04, 9.48], "N4": [8.17, 7.61, 5.54], "N5": [5.01, 1.41, 7.91], "N6": [9.99, 6.92, 7.73], "N7": [3.79, 0.19, 2.84], "N8": [1.54, 6.43, 2.78], "N9": [5.34, 2.45, 2.53], "N10": [9.63, 4.79, 9.61], "N11": [8.57, 9.39, 0.23], "N12": [2.85, 2.61, 3.83], "N13": [8.96, 4.4, 1.33], "N14": [6.06, 8.9, 1.23], "N15": [9.39, 5.34, 3.94], "N16": [0.97, 1.73, 7.36], "N17": [8.9, 1.53, 7.37], "N18": [7.3, 2.91, 9.3], "N19": [1.65, 4.62, 5.12], "N20": [2.07, 8.1, 8.61], "N21": [0.48, 9.07, 1.73], "N22": [0.34, 3.34, 2.8], "N23": [2.88, 5.61, 7.9], "N24": [4.03, 3.67, 6.18], "N25": [1.42, 6.94, 6.08], "N26": [4.28, 9.87, 5.14], "N27": [3.47, 9.45, 0.34], "N28": [5.15, 1.53, 4.97], "N29": [1.36, 10.52, 4.1], "N30": [-0.05, 8.21, 4.43], "N31": [8.09, 2.64, 3.16], "N32": [10.11, 2.69, 4.92], "N33": [9.4, 1.93, 0.3], "N34": [3.03, 3.09, 8.62], "N35": [6.72, 2.96, 6.47], "N36": [8.3, 8.12, 2.8], "N37": [1.63, 1.11, 1.49], "N38": [6.93, 7.29, 7.66], "N39": [3.98, 5.3, 3.74], "N40": [2.85, 8.22, 4.15], "N41": [4.43, 7.19, 9.51], "N42": [4.89, 9.41, 8.45], "N43": [5.58, 4.73, 8.1], "N44": [5.77, 7.71, 4.06], "N45": [2.2, 6.57, 0.4], "N46": [4.1, 1.62, 0.25], "N47": [9.72, 0.06, 5.54], "N48": [6.36, 5.55, 5.37], "N49": [7.35, 0.08, 9.34], "N50": [6.81, -0.2, 6.52], "N51": [6.74, 5.3, 2.7], "N52": [0.83, 9.57, 6.78], "N53": [9.88, 0.44, 2.74], "N54": [7.0, 0.95, 1.13], "N55": [2.98, 3.95, 1.55], "N56": [4.83, 7.48, 6.45], "N57": [7.17, 5.92, -0.07], "N58": [9.87, 6.99, 0.83], "N59": [8.34, 4.55, 7.32], "N60": [5.41, 4.22, 0.36], "N61": [8.78, 9.35, 7.65], "N62": [2.68, 0.18, 8.81], "N63": [6.59, 10.54, 3.47], "N64": [0.72, 2.88, 10.04], "Si65": [0.19, 9.79, 5.16], "Si66": [4.62, 8.1, 0.63], "Si67": [0.58, 10.62, 2.52], "Si68": [3.36, 0.32, 1.18], "Si69": [1.91, 2.86, 2.38], "Si70": [5.16, 2.37, 6.41], "Si71": [6.01, 0.01, 8.06], "Si72": [3.22, 4.07, 4.69], "Si73": [8.54, 7.73, 7.23], "Si74": [5.89, 0.03, 5.09], "Si75": [6.84, 1.52, 2.72], "Si76": [4.31, 8.19, 5.04], "Si77": [7.69, 1.59, 10.31], "Si78": [8.51, -0.06, 6.72], "Si79": [5.98, 5.63, 1.19], "Si80": [3.21, 9.35, 9.07], "Si81": [0.13, 4.29, 4.31], "Si82": [1.45, 7.29, 4.33], "Si83": [6.7, 8.83, 2.92], "Si84": [3.69, 1.57, 9.02], "Si85": [9.71, 1.98, 3.33], "Si86": [8.93, 9.93, 9.21], "Si87": [9.95, 3.58, 0.15], "Si88": [8.23, 4.39, 2.87], "Si89": [1.65, 5.39, 6.66], "Si90": [4.47, 3.08, 1.15], "Si91": [3.94, 4.32, 7.79], "Si92": [1.3, 3.11, 8.44], "Si93": [10.22, 1.64, 6.21], "Si94": [6.99, 10.07, 0.37], "Si95": [4.25, 1.71, 3.57], "Si96": [9.39, 8.5, 1.46], "Si97": [3.05, 5.73, 2.02], "Si98": [9.09, 7.19, 4.14], "Si99": [6.51, 7.19, 5.89], "Si100": [0.37, 1.46, 0.15], "Si101": [1.14, 0.17, 8.07], "Si102": [8.85, 5.76, 0.32], "Si103": [7.93, 2.86, 7.65], "Si104": [2.77, 6.66, 9.3], "Si105": [0.94, 7.31, 1.36], "Si106": [5.31, 7.75, 8.09], "Si107": [6.71, 4.64, 6.7], "Si108": [2.96, 9.94, 4.0], "Si109": [6.38, 4.36, 9.57], "Si110": [0.9, 7.96, 7.35], "Si111": [9.78, 5.19, 8.0], "Yb112": [5.6, 5.83, 3.87]}}, "gap_in_hse06_ev": 4.48, "gap_in_r2scan_ev": 3.59, "levels": [{"charges": "0/−1", "above_valence_edge_in_hse06_ev": 1.2, "below_conduction_edge_in_hse06_ev": 3.28, "above_valence_edge_in_r2scan_ev": 0.63, "notes_on_hse06": ["Here the spin changes on the atoms beside the Yb, and hardly on the Yb itself."]}, {"charges": "−1/−2", "above_valence_edge_in_hse06_ev": 4.0, "below_conduction_edge_in_hse06_ev": 0.48, "above_valence_edge_in_r2scan_ev": 2.8}], "vertical_levels": [{"from_charge": "0", "to_charge": "−1", "above_valence_edge_in_hse06_ev": 2.52, "below_conduction_edge_in_hse06_ev": 1.96}, {"from_charge": "−1", "to_charge": "0", "above_valence_edge_in_hse06_ev": 0.19, "below_conduction_edge_in_hse06_ev": 4.29}, {"from_charge": "−1", "to_charge": "−2", "above_valence_edge_in_hse06_ev": 4.76, "below_conduction_edge_in_hse06_ev": -0.28, "notes_on_hse06": ["Here it lies within the conduction band."]}, {"from_charge": "−2", "to_charge": "−1", "above_valence_edge_in_hse06_ev": 3.28, "below_conduction_edge_in_hse06_ev": 1.2}], "states_in_hse06": [{"charge": "0", "unpaired_electrons": 2, "carriers": "on or beside the defect", "lowest_of_the_charges_tried_at_fermi_levels": "below 1.20 eV", "formation_energy_in_r2scan_ev": 1.44, "bonds_of_the_added_Yb": "N at 2.05, N at 2.20, N at 2.43, N at 2.44, N at 2.46, N at 2.51, N at 2.65, N at 2.78 Å", "atoms_with_most_spin": [{"atom": "Yb112", "spin": 0.97}, {"atom": "N39", "spin": 0.75, "from_the_added_atom_angstrom": 2.5, "bonds": "Si at 1.75, Si at 1.92, Yb at 2.46 Å"}, {"atom": "N55", "spin": 0.17, "from_the_added_atom_angstrom": 4.1, "bonds": "Si at 1.75, Si at 1.76, Si at 1.90 Å"}], "other_minima": [{"uncorrected_energy_over_this_in_hse06_ev": 0.39, "unpaired_electrons": 2}], "unpaired_electrons_tried_in_either_method": [2], "starts": {"HSE06": 3, "r²SCAN": 12}, "largest_force_ev_per_angstrom": 0.049, "relaxed_positions_of_atoms_that_moved_over_0.15_angstrom": {"N12": [2.79, 2.45, 3.86], "N13": [9.14, 4.38, 1.3], "N26": [4.19, 10.07, 5.16], "N28": [5.24, 1.67, 4.96], "N35": [6.64, 3.18, 6.5], "N38": [7.0, 6.99, 7.81], "N39": [3.88, 4.93, 3.56], "N43": [5.52, 4.76, 8.27], "N44": [5.81, 8.12, 4.1], "N51": [6.93, 5.25, 2.75], "N56": [4.98, 7.62, 6.4], "Si72": [3.06, 3.92, 4.72], "Si76": [4.36, 8.38, 5.05], "Si79": [6.03, 5.63, 1.4], "Si88": [8.39, 4.45, 2.78], "Si99": [6.44, 7.21, 5.44], "Si107": [6.76, 5.11, 7.04], "Yb112": [6.02, 3.96, 4.29]}}, {"charge": "−1", "unpaired_electrons": 1, "carriers": "on or beside the defect", "lowest_of_the_charges_tried_at_fermi_levels": "above 1.20 eV and below 4.00 eV", "formation_energy_in_r2scan_ev": 2.06, "correction_included_in_hse06_ev": -0.03, "bonds_of_the_added_Yb": "N at 2.04, N at 2.20, N at 2.30, N at 2.47, N at 2.48, N at 2.56, N at 2.72, N at 2.78 Å", "atoms_with_most_spin": [{"atom": "Yb112", "spin": 0.98}], "unpaired_electrons_tried_in_either_method": [1], "starts": {"HSE06": 1, "r²SCAN": 14}, "largest_force_ev_per_angstrom": 0.043, "relaxed_positions_of_atoms_that_moved_over_0.15_angstrom": {"N12": [2.79, 2.47, 3.88], "N13": [9.11, 4.36, 1.32], "N20": [2.15, 8.15, 8.46], "N26": [4.21, 10.05, 5.17], "N28": [5.24, 1.66, 4.97], "N35": [6.66, 3.18, 6.52], "N38": [7.03, 7.0, 7.85], "N39": [3.93, 5.06, 3.82], "N43": [5.53, 4.76, 8.28], "N44": [5.82, 8.11, 4.1], "N45": [2.07, 6.67, 0.21], "N48": [6.48, 5.59, 5.55], "N51": [6.91, 5.25, 2.76], "N56": [5.01, 7.61, 6.41], "N60": [5.42, 4.21, 0.52], "Si72": [3.09, 3.96, 4.75], "Si76": [4.37, 8.35, 5.05], "Si79": [6.02, 5.62, 1.4], "Si88": [8.37, 4.44, 2.8], "Si97": [3.21, 5.62, 2.35], "Si99": [6.48, 7.22, 5.45], "Si107": [6.8, 5.13, 7.08], "Si109": [6.35, 4.35, 9.72], "Yb112": [5.93, 4.05, 4.32]}}, {"charge": "−2", "unpaired_electrons": 0, "carriers": "on or beside the defect", "lowest_of_the_charges_tried_at_fermi_levels": "above 4.00 eV", "formation_energy_in_r2scan_ev": 4.87, "correction_included_in_hse06_ev": 0.33, "bonds_of_the_added_Yb": "N at 2.14, N at 2.27, N at 2.39, N at 2.46, N at 2.59, N at 2.60, N at 2.76, N at 2.77 Å", "unpaired_electrons_tried_in_either_method": [0], "starts": {"HSE06": 1, "r²SCAN": 11}, "largest_force_ev_per_angstrom": 0.041, "relaxed_positions_of_atoms_that_moved_over_0.15_angstrom": {"N13": [9.13, 4.37, 1.32], "N19": [1.56, 4.51, 5.21], "N20": [2.14, 8.15, 8.45], "N26": [4.2, 10.01, 5.18], "N35": [6.68, 3.08, 6.54], "N38": [7.04, 7.27, 7.99], "N39": [3.86, 5.13, 3.83], "N44": [5.83, 8.09, 4.13], "N45": [2.04, 6.67, 0.17], "N48": [6.52, 5.59, 5.55], "N51": [6.96, 5.33, 2.7], "N56": [5.0, 7.59, 6.43], "Si72": [3.1, 3.98, 4.74], "Si79": [6.02, 5.62, 1.37], "Si88": [8.36, 4.46, 2.8], "Si97": [3.19, 5.63, 2.35], "Si99": [6.48, 7.21, 5.51], "Si107": [6.77, 4.83, 6.93], "Yb112": [5.93, 4.01, 4.24]}}]}